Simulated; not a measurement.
{"formula": "LaInTeO6", "space_group": "P312", "property": "orbital make-up of the electronic states", "method": {"name": "r²SCAN, with Löwdin's projections of the states", "program": "our DFT code", "known_error": "In our tests on 61 crystals, our DFT code and VASP agreed within 0.05 eV on a centre and 1 point on a share nine times in ten, but another choice of orbitals often changes a share by 10 to 60% of itself, and typically moves a centre by 0.1 eV, or by 0.3 for an early metal's d and 0.7 for a metal's p."}, "notes": ["Our DFT code projects the states on free atoms' orbitals, made orthogonal by Löwdin's method, and our own script averages over energy, so counts and shares are approximate.", "A shell's centre is the mean energy of the middle 80% of its filled states, over all its element's atoms, and its marks are the means around their 10% and 90% points. Its count includes its share of the bonds, so a formally empty shell has one too.", "What a shell has below the lowest energy that is counted, as in the 2s bands of N, O and F, is left out, so its count can be short.", "Energies are from the valence-band top, and states are counted down to −12 eV, or −17 for In 5s and Te 5s. A shell may have gaps between its marks, so its centre is a mean and needn't be a level. Weight in a distant band can pull a mark far out, and the centre too.", "The shares of the highest filled and the lowest empty state are means over any states that are degenerate with them. Those within 0.3 eV can differ, since a flatter band nearby can outweigh that state.", "The d shell of La is wide enough to take in part of the neighbours' states, so its weight in the filled states can be too high.", "The f shell of La is empty in the free atom, so its count is mixed in from other states, and its weight in the filled states depends much on the projection.", "r²SCAN puts the empty f levels of La too low, so their share of the lowest empty states can be too high.", "These states are calculated without spin–orbit coupling, which would split In 5p and Te 5p.", "The remaining notes are on the crystal's structure and ground state.", "The gap in r²SCAN is typically 20 to 30% too narrow, by our tests."], "caution": "Some of these results are doubtful; see the notes after them.", "values": {"filled_shells": {"La 5d": {"electrons_per_atom": 1.0, "centre_eV": -2.51, "lower_mark_eV": -5.1, "upper_mark_eV": -0.7}, "La 4f": {"electrons_per_atom": 0.2, "centre_eV": -1.48, "lower_mark_eV": -4.3, "upper_mark_eV": -0.3}, "In 5s": {"electrons_per_atom": 0.5, "centre_eV": -4.57, "lower_mark_eV": -6.3, "upper_mark_eV": -3.9}, "In 5p": {"electrons_per_atom": 0.7, "centre_eV": -2.87, "lower_mark_eV": -4.9, "upper_mark_eV": -1.4}, "Te 5s": {"electrons_per_atom": 0.7, "centre_eV": -8.71, "lower_mark_eV": -10.1, "upper_mark_eV": -8.5}, "Te 5p": {"electrons_per_atom": 1.2, "centre_eV": -4.73, "lower_mark_eV": -5.1, "upper_mark_eV": -4.0}, "O 2p": {"electrons_per_atom": 4.9, "centre_eV": -1.91, "lower_mark_eV": -4.8, "upper_mark_eV": -0.3}}, "shares_within_0.3_eV_of_the_valence_band_top_percent": {"O 2p": 95, "La 5d": 1, "La 4f": 1, "the rest": 3}, "shares_within_0.3_eV_of_the_conduction_band_bottom_percent": {"O 2p": 28, "Te 5s": 17, "In 5s": 10, "La 4f": 3, "La 5d": 1, "the rest": 40}, "shares_of_the_highest_filled_state_percent": {"O 2p": 96, "La 5d": 1, "La 4f": 1, "the rest": 2}, "shares_of_the_lowest_empty_state_percent": {"O 2p": 25, "Te 5s": 16, "In 5s": 10, "La 4f": 1, "La 5d": 1, "the rest": 47}}, "structure": {"cell": {"a": 5.402, "c": 5.137}, "sites": [["La", "1a", 0, 0, 0], ["In", "1d", "1/3", "2/3", 0.5], ["Te", "1f", "2/3", "1/3", 0.5], ["O", "6l", 0.38, 0.0317, 0.7144]], "relaxed_in": "r²SCAN", "starting_structure": "a calculated one from the Alexandria database"}, "ground_state": {"method": "r²SCAN", "program": "our DFT code", "energy_above_hull_meV_per_atom": 13, "magnetic_order": "none"}, "notes_on_the_results": {"notes": ["The rest of the states lies in shells that aren't named, such as most elements' outer s, or in no orbital, as between the atoms. At the conduction-band bottom it is so large that the named shells are a poor description. Most metals' empty p shells aren't projected on, so their neighbours' counts and shares take in part of that weight."]}, "run_times": {"this_property": ["Our DFT code, r²SCAN single point with density of states (9 atoms, 180 k-points, 1,584-point k-mesh for the density of states): 16 s on 16 vCPUs (AMD EPYC)."]}}